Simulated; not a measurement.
{"formula": "Li4Sr3P4", "space_group": "Immm", "property": "spin–orbit splittings at the band edges", "method": {"name": "r²SCAN with spin–orbit coupling", "program": "dft", "known_error": "In our tests on 11 semiconductors with no atom heavier than tellurium, r²SCAN's split-off energies were typically 5% under the measured ones (in Carrier and Wei, arXiv:cond-mat/0403409), while its gaps are usually too narrow, and its spin splittings have had only one test against measurement (Sakano et al., arXiv:1205.3005)."}, "notes": ["The bands, and so the gap, were made self-consistent with spin–orbit coupling, with no atom moved.", "The crystal has an inversion, which with time reversal keeps every level twofold, so no band's spins are split.", "Coordinates of k are in the reciprocal axes of the conventional cell."], "caution": "The crystal's structure or ground state is in some doubt; see the notes after the results.", "structure": {"cell": {"a": 4.406, "b": 6.802, "c": 14.655}, "sites": [["Li", "8l", 0, 0.3046, 0.323], ["Sr", "2a", 0, 0, 0], ["Sr", "4j", 0.5, 0, 0.3695], ["P", "4h", 0, 0.1671, 0.5], ["P", "4i", 0, 0, 0.2117]], "relaxed_in": "r²SCAN", "starting_structure": "a calculated one, made by putting other elements into a structure from the Materials Project or the Crystallography Open Database and relaxing it with the learned potential PET-OMat"}, "values": {"r²SCAN_gap_without_the_coupling_eV": 0.44, "r²SCAN_gap_with_the_coupling_eV": 0.44, "valence_top_at": "zone-boundary point k = (0, 0, 1)", "conduction_bottom_at": "near k = (0, 0.5, 0)", "valence_spin_splitting_meV": 0, "valence_spin_splitting_coefficient_α_eV_Å": 0, "conduction_spin_splitting_meV": 0, "conduction_spin_splitting_coefficient_α_eV_Å": 0}, "ground_state": {"method": "r²SCAN", "program": "dft", "energy_above_hull_meV_per_atom": 0, "magnetic_order": "none"}, "notes_on_the_results": {"notes": ["Without the coupling, neither edge is a threefold level that lies clear of the other bands, so no split-off energy is given.", "The remaining notes are on the crystal's structure and ground state.", "In r²SCAN, a gap as narrow as this crystal's is often half the real one, or less."]}, "run_times": {"this_property": ["r²SCAN+SOC single point with band energies (11 atoms, 64 k-points, with a search for the band edges over many further k-points): 10 s on 16 vCPUs (AMD EPYC)."]}}